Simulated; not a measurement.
{"formula": "Hf2Pd9Ga", "space_group": "P4/mmm", "property": "optical response and colour of a metal", "method": {"name": "r²SCAN", "program": "dft", "known_error": "In our tests on 21 metals, its reflectance near 633 nm missed the measured one by 4 percentage points in the median, but by 19 to 28 in copper, TiN and AuAl₂, and in an earlier test by 38 in VN."}, "notes": ["The spectrum is that of independent particles, without local fields or spin–orbit coupling. The free electrons' damping isn't calculated, but taken as 0.1 eV. The transitions between bands are smeared by 0.1 eV, and their lifetimes, which would smooth peaks and dips, are left out.", "A reflectance is a flat surface's at normal incidence, and the colour is that of its mirror reflection in daylight. They and ε are means over polarisations. The film is free-standing and has that mean ε, and the sunlight is AM1.5G. The sphere is far smaller than the wavelength, and a value for a range is a mean over photon energy.", "The lowest plasmon is taken as the first energy at which ε₁ rises through zero with an ε₂ under 2, or under 5 if that zero is sharp."], "structure": {"cell": {"a": 3.961, "c": 11.797}, "sites": [["Hf", "2g", 0, 0, 0.3274], ["Pd", "1c", 0.5, 0.5, 0], ["Pd", "2e", 0, 0.5, 0.5], ["Pd", "2h", 0.5, 0.5, 0.3313], ["Pd", "4i", 0, 0.5, 0.1633], ["Ga", "1a", 0, 0, 0]], "relaxed_in": "r²SCAN", "starting_structure": "a calculated one from the Alexandria database"}, "values": {"unscreened_plasma_energy_of_free_electrons_eV": 2.99, "least_unscreened_plasma_energy_over_polarisations_eV": 2.75, "polarisation_of_plasmon_and_onset": "across c", "lowest_plasmon_eV": null, "interband_onset_eV": null, "reflectance_percent": {"450 nm": 62, "550 nm": 61, "633 nm": 59, "650 nm": 59}, "permittivity_at_633_nm": {"ε1": 16, "ε2": 37}, "interband_ε2": {"0.5 eV": 32, "0.75 eV": 20, "1 eV": 17, "1.25 eV": 15, "1.5 eV": 21, "2 eV": 36, "3 eV": 19, "5 eV": 8.2}, "colour_CIELAB": {"L*": 82, "a*": -1, "b*": -1, "C*": 1}, "sunlight_absorbed_by_an_opaque_piece_percent": 45, "daylight_through_a_10_nm_film_percent": 11, "width_of_hyperbolic_range_eV": 0.0, "absorption_of_a_small_sphere_in_water_um2_per_um3": {"400 to 700 nm": 8.8, "700 to 1350 nm": 2.6}, "mean_interband_ε2_from_800_to_2500_nm": 19}, "ground_state": {"method": "r²SCAN", "program": "dft", "energy_above_hull_meV_per_atom": 1, "magnetic_order": "none"}, "notes_on_the_results": {"notes": ["The free electrons' plasma energy is 2.99 eV (3.1 across c and 2.8 along c). The plasmon is given for light polarised across c, where the crystal conducts best. That polarisation's ε₁ first rises through zero at 0.64 eV, but with an ε₂ of 27 that is too damped to count as a plasmon. That polarisation has no plasmon up to 24 eV.", "Up to 8 eV, the mean ε₂ of the transitions between bands has a local peak of 36 at 2.0 eV. For light polarised across c, the ε₂ of the transitions between bands is already over 1 at 0.3 eV, the lowest energy that is looked at, so no onset is given.", "At 633 nm, depending on the polarisation, it reflects 57% across c and 62% along c, a contrast of 5 points.", "The absorption of a small sphere of it in water has no strong, clear peak between 0.5 and 5 eV, but rises to 65 μm² per μm³ by 5 eV. The sphere's plasmon needs ε₁ near −3.5 and a small ε₂.", "From 0.51 eV to 0.63 eV, ε₁ is negative for one polarisation and positive for another, and that is the widest of several such stretches. But to count as hyperbolic it has to be larger in size than ε₂ in both, and no such range is 0.05 eV wide. Within that stretch it comes nearest at 0.57 eV, where ε is −2.8 + 33i across c and 3.1 + 32i along c."]}, "run_times": {"this_property": ["r²SCAN single point with independent-particle optics (12 atoms, 324 k-points, 162-point k-mesh for the optics, 226 bands, k·p interpolation between the k-points): 4.1 min on 4 vCPUs (Intel Xeon)."]}}